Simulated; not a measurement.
{"material": "amorphous SiO₂/largely crystalline HfO₂ with an oxide layer of 75% Pa and 25% Ga", "family": "dipole layers between amorphous silica and largely crystalline hafnia", "design": {"dopant": "Pa", "codopant": "Ga", "share": 25}, "added_cations_1e14_per_cm2": {"Ga": 1.81, "Pa": 5.44}, "method": "Learned potentials made this structure. NEP89 quenched the two films, and PET-MAD relaxed them, and then, with every mass set to 25 u, melted the middle of the stack at 5000 K, held it at 3200 K for 4.5 ps, cooled it to 1400 K in 9 ps and then to 100 K, and relaxed it. r²SCAN at 500 eV (PAW, Γ point, dipole correction) then relaxed it for up to 12 steps, towards 0.12 eV/Å. Atoms tagged 0 stayed where the potentials put them, and those tagged 2 moved as one body. The undoped stacks' and crystalline oxides' values were calculated beforehand in the DFT code, with the same PAW files. A threshold shift is the vacuum step of a blank, which is the same stack with a layer of HfO₂, less this stack's.", "check_against_measurements": "This method missed its check: for six elements, differences between mean shifts were 0.32 V off, where 0.25 was allowed and predicting no change gives 0.44. That supports a large change's direction, and not its size. The other quantities are unchecked. No measured shift was compared for Ga. No measured shift was compared for Pa.", "limits": "There is no silicon channel, gate metal or fixed charge, and the layer was put at the interface by hand. The potentials have no explicit long-range electrostatics. PET-MAD's energies favour large dipoles more than r²SCAN's do, so it probably exaggerates differences between layers. The slab's free faces can set its gap. The melt's height is fixed by an assumed volume for each oxide, which the added thickness mostly repeats.", "note": "This is one small glass. Its step scatters from glass to glass by 0.6 to 1.2 V, depending on the layer, so only the mean of many is a prediction. A state's shares are as the DFT code divides it among the atoms, and another division would give other shares.", "zero_of_the_shifts": "The blank only adds HfO₂ to HfO₂, which should shift nothing, yet its vacuum step lies 0.26 ± 0.05 V from that of the stack with no layer, for an unknown cause. So the zero of these shifts is unsure by about that much, and those from the blank were mostly more negative than the measured ones. This layer's mean shift is negative from the blank and positive from the stack with no layer, so the calculation doesn't show which way it moves a threshold.", "threshold_shift_of_all_cells_V": {"mean": -0.136, "standard_error": 0.065, "cells": 128, "mean_from_the_stack_with_no_layer": 0.129}, "r2SCAN": {"vacuum_step_hafnia_less_silica_eV": -1.385, "slab_gap_eV": 2.765, "highest_filled_state_shares": {"O": 0.95, "Si": 0.0, "Hf": 0.05, "Pa": 0.0, "Ga": 0.0}, "lowest_empty_state_shares": {"O": 0.11, "Si": 0.0, "Hf": 0.02, "Pa": 0.87, "Ga": 0.0}, "threshold_shift_V": -0.255, "largest_force_left_eV_per_angstrom": 0.081, "dopants": {"Ga": {"effective_coordination_number": 4.36, "oxygen_bond_angstrom": 1.902, "share_of_its_oxygens_on_Si": 0.29, "share_of_its_oxygens_on_Hf": 0.57}, "Pa": {"effective_coordination_number": 5.37, "oxygen_bond_angstrom": 2.19, "share_of_its_oxygens_on_Si": 0.32, "share_of_its_oxygens_on_Hf": 0.68}}, "Si_O_Si_bridges": 40, "oxygens_on_one_Si": 16, "O_O_bonds": 0}, "HSE06_on_that_structure": {"vacuum_step_hafnia_less_silica_eV": -1.486, "slab_gap_eV": 4.207}, "structure_from_the_learned_potentials": {"cell_angstrom": [10.5, 10.5, 29.0], "elements": "O O Si O Si O Si O O O O Si O Si O O Si O O O O O O Si O O O O Si O O O Si Si Si O O Si O O Si O Si O O Si Si O O Si O Si Si O Si Si O O O O O O O O O O O Si O O Si Si O O Hf Hf O O O Hf Hf O O O O Hf Hf O Hf O Hf Hf O O O O O O O Hf Hf O O O O O O O O O Hf Hf O O O Hf Hf O O Hf O Hf O O O O Hf O Hf Hf O Hf Hf O O O O O Hf O Hf O O O O O O O O Pa O Ga Pa O O O O O O Pa O Pa O Pa Ga O Pa O O O", "tags": "00001100111011010101000000110000100001011011001110101111010001100100101011122122111212212221211121221111211112211212122221222111222112221212122111111111111111111111111111", "positions_angstrom": [[2.664, 7.051, 7.292], [5.564, 3.476, 7.763], [6.219, 0.589, 6.793], [2.446, 10.055, 8.703], [5.107, 1.92, 11.085], [5.842, 1.051, 9.943], [6.163, 3.412, 6.262], [1.375, 8.033, 5.259], [9.443, 1.264, 12.062], [6.641, 6.69, 9.842], [8.498, 3.54, 17.778], [8.824, 4.387, 7.08], [5.071, 6.557, 12.03], [1.97, 0.916, 15.499], [7.292, 1.156, 7.905], [10.137, 4.006, 11.879], [5.41, 6.345, 5.769], [4.004, 7.003, 9.707], [6.736, 7.254, 5.46], [0.202, 10.405, 9.944], [0.376, 8.959, 7.51], [8.032, 5.595, 7.76], [9.531, 3.603, 8.321], [0.558, 3.048, 8.343], [3.46, 4.846, 8.341], [6.916, 9.828, 6.058], [2.094, 2.388, 18.644], [7.928, 2.584, 10.205], [0.179, 8.973, 5.912], [4.008, 6.889, 5.075], [3.392, 2.081, 8.363], [5.607, 4.732, 5.445], [0.892, 4.252, 10.888], [7.649, 8.38, 6.25], [3.836, 6.4, 8.218], [9.908, 4.815, 5.94], [5.872, 1.86, 5.796], [9.535, 10.463, 11.094], [5.21, 6.528, 7.368], [1.17, 8.012, 9.746], [2.104, 3.234, 17.279], [7.77, 8.082, 7.861], [5.356, 7.305, 10.584], [9.139, 7.117, 9.879], [9.162, 8.438, 5.613], [3.307, 0.58, 7.741], [7.919, 6.825, 8.842], [9.751, 9.215, 12.103], [2.216, 4.804, 11.647], [0.934, 4.253, 5.834], [0.558, 5.448, 9.812], [4.21, 3.451, 8.627], [7.383, 1.211, 9.529], [4.122, 0.695, 11.661], [0.996, 9.412, 8.951], [4.521, 9.647, 11.967], [0.987, 2.714, 5.213], [4.518, 3.234, 10.259], [1.383, 4.032, 7.364], [1.86, 5.415, 5.201], [4.829, 0.07, 7.489], [1.111, 2.992, 9.86], [8.192, 10.446, 10.168], [2.594, 0.757, 6.286], [7.766, 3.491, 6.281], [2.911, 0.261, 14.354], [0.278, 0.039, 5.405], [2.464, 6.873, 5.672], [5.416, 8.902, 10.81], [0.528, 1.597, 7.594], [0.176, 6.906, 10.348], [1.073, 1.298, 6.064], [7.77, 0.062, 14.279], [7.569, 7.314, 19.055], [0.795, 6.725, 18.905], [2.363, 8.712, 23.504], [0.893, 8.715, 22.111], [7.863, 7.696, 13.476], [8.864, 8.723, 21.904], [2.365, 1.71, 23.504], [8.721, 8.8, 19.835], [10.132, 10.392, 20.185], [7.302, 3.438, 20.006], [1.218, 10.464, 23.925], [7.458, 1.048, 16.938], [2.364, 5.208, 23.502], [10.281, 3.462, 22.389], [2.452, 0.031, 19.798], [7.618, 5.214, 23.488], [3.662, 6.961, 23.874], [5.027, 6.963, 22.399], [3.709, 1.635, 19.717], [3.661, 10.461, 23.879], [10.133, 1.036, 17.728], [9.865, 8.864, 15.194], [9.911, 6.131, 15.045], [8.864, 1.713, 21.906], [0.736, 3.971, 16.637], [0.896, 5.211, 22.106], [5.025, 10.462, 22.401], [0.995, 10.161, 18.499], [7.564, 10.398, 19.303], [5.178, 8.597, 18.285], [10.0, 7.139, 20.336], [3.61, 8.716, 21.918], [3.829, 7.19, 16.378], [0.505, 1.129, 14.886], [2.048, 5.444, 19.543], [4.556, 3.446, 20.238], [6.14, 8.714, 22.105], [5.028, 3.462, 22.398], [9.237, 4.445, 16.141], [10.034, 3.285, 20.171], [6.142, 1.711, 22.112], [7.672, 5.932, 16.521], [10.283, 6.963, 22.387], [3.812, 8.803, 19.816], [8.915, 6.966, 23.857], [6.471, 10.46, 23.923], [7.617, 8.714, 23.49], [8.868, 5.215, 21.904], [3.977, 5.187, 19.526], [1.217, 3.463, 23.925], [8.913, 10.465, 23.867], [3.614, 1.709, 21.918], [7.397, 4.878, 12.922], [9.212, 7.49, 16.57], [9.951, 8.678, 18.167], [7.619, 1.712, 23.494], [10.279, 10.465, 22.391], [3.662, 3.458, 23.874], [2.752, 6.536, 12.453], [6.033, 10.448, 17.819], [6.142, 5.214, 22.104], [6.472, 3.466, 23.92], [1.22, 6.96, 23.92], [4.577, 6.957, 20.309], [8.912, 3.464, 23.86], [5.919, 7.126, 16.951], [3.614, 5.209, 21.918], [9.886, 7.836, 13.476], [0.896, 1.714, 22.109], [6.473, 6.964, 23.918], [5.652, 5.547, 18.277], [1.883, 7.503, 14.182], [9.666, 5.867, 17.964], [5.736, 7.258, 14.809], [5.233, 9.758, 15.955], [8.784, 3.002, 14.847], [9.053, 0.832, 15.636], [3.154, 4.502, 17.375], [6.5, 6.37, 13.327], [2.184, 5.825, 15.686], [6.123, 2.374, 12.263], [2.591, 2.3, 16.036], [1.994, 10.254, 16.681], [3.278, 8.619, 12.326], [3.298, 5.406, 14.029], [4.781, 1.37, 18.093], [7.784, 5.192, 19.19], [7.438, 8.563, 16.478], [8.234, 3.028, 12.326], [5.344, 9.512, 13.381], [3.66, 8.914, 14.917], [6.826, 9.008, 14.519], [1.083, 7.022, 16.86], [8.839, 1.89, 19.413], [0.558, 6.894, 11.969], [2.05, 8.308, 18.937], [4.928, 10.455, 20.283]]}, "structure_after_r2SCAN": {"cell_angstrom": [10.5, 10.5, 29.0], "elements": "O O Si O Si O Si O O O O Si O Si O O Si O O O O O O Si O O O O Si O O O Si Si Si O O Si O O Si O Si O O Si Si O O Si O Si Si O Si Si O O O O O O O O O O O Si O O Si Si O O Hf Hf O O O Hf Hf O O O O Hf Hf O Hf O Hf Hf O O O O O O O Hf Hf O O O O O O O O O Hf Hf O O O Hf Hf O O Hf O Hf O O O O Hf O Hf Hf O Hf Hf O O O O O Hf O Hf O O O O O O O O Pa O Ga Pa O O O O O O Pa O Pa O Pa Ga O Pa O O O", "tags": "00001100111011010101000000110000100001011011001110101111010001100100101011122122111212212221211121221111211112211212122221222111222112221212122111111111111111111111111111", "positions_angstrom": [[2.664, 7.051, 7.292], [5.564, 3.476, 7.763], [6.219, 0.589, 6.793], [2.446, 10.055, 8.703], [5.064, 1.955, 11.046], [5.805, 1.075, 9.915], [6.163, 3.412, 6.262], [1.375, 8.033, 5.259], [9.421, 1.359, 11.995], [6.6, 6.681, 9.821], [8.191, 3.668, 17.545], [8.824, 4.387, 7.08], [5.012, 6.594, 11.989], [1.725, 0.98, 15.314], [7.292, 1.156, 7.905], [10.065, 4.094, 11.798], [5.41, 6.345, 5.769], [3.959, 7.022, 9.702], [6.736, 7.254, 5.46], [0.178, 10.457, 9.896], [0.376, 8.959, 7.51], [8.032, 5.595, 7.76], [9.531, 3.603, 8.321], [0.558, 3.048, 8.343], [3.46, 4.846, 8.341], [6.916, 9.828, 6.058], [1.749, 2.563, 18.4], [7.868, 2.626, 10.178], [0.179, 8.973, 5.912], [4.008, 6.889, 5.075], [3.392, 2.081, 8.363], [5.607, 4.732, 5.445], [0.846, 4.287, 10.825], [7.649, 8.38, 6.25], [3.836, 6.4, 8.218], [9.908, 4.815, 5.94], [5.872, 1.86, 5.796], [9.52, 10.543, 11.049], [5.21, 6.528, 7.368], [1.14, 8.04, 9.741], [1.838, 3.355, 17.015], [7.77, 8.082, 7.861], [5.325, 7.325, 10.552], [9.09, 7.112, 9.87], [9.162, 8.438, 5.613], [3.307, 0.58, 7.741], [7.882, 6.819, 8.826], [9.734, 9.289, 12.041], [2.19, 4.842, 11.538], [0.934, 4.253, 5.834], [0.54, 5.464, 9.71], [4.21, 3.451, 8.627], [7.347, 1.237, 9.513], [4.026, 0.75, 11.544], [0.984, 9.44, 8.938], [4.443, 9.707, 11.822], [0.987, 2.714, 5.213], [4.504, 3.282, 10.25], [1.383, 4.032, 7.364], [1.86, 5.415, 5.201], [4.829, 0.07, 7.489], [1.094, 2.99, 9.861], [8.156, 10.486, 10.164], [2.594, 0.757, 6.286], [7.766, 3.491, 6.281], [2.654, 0.322, 14.166], [0.278, 0.039, 5.405], [2.464, 6.873, 5.672], [5.376, 8.933, 10.726], [0.528, 1.597, 7.594], [0.136, 6.907, 10.265], [1.073, 1.298, 6.064], [7.568, 0.172, 14.08], [7.252, 7.428, 18.534], [0.442, 6.801, 18.703], [1.888, 8.801, 23.199], [0.417, 8.804, 21.806], [7.771, 7.742, 13.334], [8.388, 8.812, 21.599], [1.89, 1.799, 23.199], [8.302, 8.865, 19.529], [9.695, 10.5, 19.886], [6.895, 3.476, 19.681], [0.742, 10.553, 23.62], [7.269, 1.182, 16.942], [1.889, 5.297, 23.197], [9.805, 3.551, 22.084], [2.072, 0.146, 19.525], [7.142, 5.303, 23.183], [3.187, 7.05, 23.569], [4.552, 7.052, 22.094], [3.312, 1.755, 19.44], [3.186, 10.55, 23.574], [9.847, 1.139, 17.485], [9.65, 8.969, 15.051], [9.769, 6.212, 14.849], [8.388, 1.802, 21.601], [0.509, 4.122, 16.368], [0.42, 5.3, 21.8], [4.55, 10.552, 22.096], [0.651, 10.213, 18.253], [7.146, 10.466, 19.161], [4.884, 8.733, 18.065], [9.484, 7.125, 20.033], [3.134, 8.806, 21.613], [3.559, 7.318, 16.203], [0.246, 1.194, 14.745], [1.715, 5.507, 19.207], [4.168, 3.546, 19.959], [5.664, 8.803, 21.8], [4.553, 3.551, 22.093], [8.958, 4.543, 15.882], [9.493, 3.462, 19.85], [5.666, 1.8, 21.807], [7.435, 6.025, 16.155], [9.807, 7.052, 22.082], [3.449, 8.894, 19.531], [8.439, 7.055, 23.552], [5.996, 10.55, 23.618], [7.141, 8.803, 23.185], [8.392, 5.304, 21.598], [3.661, 5.26, 19.175], [0.742, 3.552, 23.62], [8.437, 10.554, 23.562], [3.138, 1.798, 21.613], [7.335, 4.907, 12.994], [8.932, 7.568, 16.358], [9.615, 8.761, 17.939], [7.144, 1.801, 23.189], [9.804, 10.554, 22.086], [3.186, 3.547, 23.569], [2.659, 6.592, 12.308], [5.672, 10.619, 17.62], [5.666, 5.303, 21.799], [5.997, 3.555, 23.614], [0.744, 7.049, 23.615], [4.162, 7.044, 19.996], [8.437, 3.553, 23.554], [5.718, 7.227, 16.836], [3.138, 5.298, 21.613], [9.845, 7.883, 13.366], [0.42, 1.803, 21.804], [5.998, 7.054, 23.613], [5.459, 5.609, 18.084], [1.655, 7.64, 14.018], [9.372, 5.9, 17.707], [5.539, 7.405, 14.664], [4.923, 9.966, 15.801], [8.602, 2.972, 14.707], [8.817, 0.82, 15.481], [2.93, 4.596, 17.118], [6.411, 6.405, 13.307], [1.904, 5.995, 15.532], [6.092, 2.393, 12.218], [2.342, 2.378, 15.822], [1.743, 10.333, 16.504], [3.206, 8.684, 12.217], [3.109, 5.566, 13.934], [4.435, 1.554, 17.837], [7.619, 5.204, 19.014], [7.207, 8.727, 16.2], [8.169, 3.09, 12.259], [5.23, 9.628, 13.256], [3.521, 9.029, 14.7], [6.721, 9.045, 14.292], [0.777, 7.17, 16.701], [8.41, 1.915, 19.105], [0.483, 6.876, 11.883], [1.65, 8.392, 18.786], [4.524, 10.57, 19.982]]}, "run_times": ["melt and quench of 2 cells with the learned potential PET-MAD, 64 runs (170 atoms): 2,707 to 6,638 s each on 4 vCPUs (AMD EPYC, Intel Xeon).", "r²SCAN relaxation, 128 runs (170 atoms): 291 to 1,567 s each on 16 vCPUs (AMD EPYC, Intel Xeon).", "HSE06 single point, 4 runs (170 atoms): 476 to 1,054 s each on 16 vCPUs (AMD EPYC, Intel Xeon)."]}